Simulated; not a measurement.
{"formula": "ZrTi2TaN4", "space_group": "P2/m", "property": "Bader charges", "method": {"name": "r²SCAN, with Bader's analysis of the density", "program": "our DFT code", "known_error": "In our tests on over 100 crystals, our DFT code's and VASP's mean charges of an element differed by 0.01 e in the median, and by about 0.3 e at most, in perchlorates, where our DFT code's match a calculation with all the electrons."}, "notes": ["Sites are numbered by element in the order of the structure's list, and are given only where an element's atoms differ by 0.05 e or more.", "A Bader charge is not an oxidation state: in a salt it's usually smaller, and in an alloy it also counts how the atoms share the space.", "Our own script averages the atoms' charges, and gives any maximum of the density on a bond between two like atoms of a non-metal or metalloid to those atoms.", "Electrons between the atoms, as in an electride, count as an atom's unless the density has a maximum there.", "The values leave out spin–orbit coupling."], "structure": {"cell": {"a": 5.347, "b": 3.087, "c": 5.355, "beta": 109.48}, "sites": [["Zr", "1a", 0, 0, 0], ["Ti", "1e", 0.5, 0.5, 0], ["Ti", "1g", 0.5, 0, 0.5], ["Ta", "1f", 0, 0.5, 0.5], ["N", "2m", 0.26, 0, 0.7462], ["N", "2n", 0.264, 0.5, 0.2617]], "relaxed_in": "r²SCAN", "starting_structure": "a calculated one from the Alexandria database"}, "values": {"mean_charges_e": {"Zr": 1.97, "Ti": 1.8, "Ta": 2.01, "N": -1.89}, "charges_of_unlike_sites_e": {"Ti1": 1.77, "Ti2": 1.83}, "mean_basin_volumes_Å3": {"Zr": 10.8, "Ti": 8.0, "Ta": 11.1, "N": 11.4}}, "ground_state": {"method": "r²SCAN", "program": "our DFT code", "energy_above_hull_meV_per_atom": 110, "magnetic_order": "none"}, "run_times": {"this_property": ["Our DFT code, r²SCAN single point with Bader charges (8 atoms, 1,008 k-points): 8 s on 16 vCPUs (AMD EPYC)."]}}